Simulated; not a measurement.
{"formula": "HfZr5Rh6", "space_group": "C2/m", "property": "relaxed structure and formation energy", "method": {"name": "r²SCAN", "program": "dft", "known_error": "On alloys and other crystals with few anions or none in our tests, it missed measured formation enthalpies by 0.05 eV per atom and volumes by 1.5% on average. Its competing phases and elements may have used any of our builds. Put on one zero, their energies agreed within 0.13 meV per atom in nine of ten, but about one magnetic run in fifty ended in another state."}, "notes": ["A learned potential took the relaxation's first steps, and DFT finished it. No distortion of lower symmetry was looked for, except any that an order of spins or orbitals brings, so the crystal may be unstable against one.", "The values with spin–orbit coupling rest on a further run, with no atom moved. All the others leave it out.", "The hull is built from a list of measured and predicted phases of these elements, in the same method. Most of those were relaxed by a learned potential and then loosely by DFT, which in a few left the potential's cell as it was.", "In our tests the cohesive energies of 22 transition metals missed by 0.4 eV per atom on average, and a compound carries its elements' errors in proportion.", "The states at the Fermi level are averaged over about 0.1 eV.", "A label such as Zr1 counts that element's sites, in the structure's order.", "The formation energy is relative to hcp Hf, ω-Zr (lower in r²SCAN than its usual form) and fcc Rh.", "Our list of phases has no other structure of this formula, so none was compared."], "structure": {"cell": {"a": 15.442, "b": 4.353, "c": 6.562, "beta": 102.26}, "sites": [["Hf", "2a", 0, 0, 0], ["Zr", "2c", 0, 0, 0.5], ["Zr", "4i", 0.3239, 0, 0.4118], ["Zr", "4i", 0.325, 0, 0.9127], ["Rh", "4i", 0.1435, 0, 0.3212], ["Rh", "4i", 0.1436, 0, 0.8224], ["Rh", "4i", 0.5001, 0, 0.2469]], "relaxed_in": "r²SCAN", "before_relaxation": {"source": "a guess, made by putting other elements into another crystal's structure, and relaxing or resizing it with learned potentials", "space_group": "C2/m", "cell": {"a": 15.318, "b": 4.357, "c": 6.64, "beta": 102.4}, "sites": [["Hf", "2a", 0, 0, 0], ["Zr", "2c", 0, 0, 0.5], ["Zr", "4i", 0.324, 0, 0.412], ["Zr", "4i", 0.3248, 0, 0.9128], ["Rh", "4i", 0.1438, 0, 0.3212], ["Rh", "4i", 0.144, 0, 0.8223], ["Rh", "4i", 0.4998, 0, 0.2465]]}}, "values": {"formation_energy_eV_per_atom": -0.897, "energy_above_hull_meV_per_atom": 0, "cohesive_energy_eV_per_atom": 6.52, "band_gap_eV": 0.0, "states_at_fermi_level_per_eV_per_atom": 0.42, "unenhanced_sommerfeld_coefficient_mJ_per_K2_per_mol_of_atoms": 1.0, "density_g_per_cm3": 9.65, "volume_Å3_per_atom": 17.96, "magnetic_order": "none", "formation_energy_with_spin_orbit_eV_per_atom": -0.898, "band_gap_with_spin_orbit_eV": 0.0, "states_at_fermi_level_with_spin_orbit_per_eV_per_atom": 0.42, "dimensions_of_bonding": 3, "is_polar": false, "nearest_neighbours_Å": {"Hf–Rh": 2.71, "Zr–Rh": 2.72}, "neighbours": {"Hf": "8 Rh (6 at 2.71 and 2 at 2.72 Å) and 6 Zr (2 at 3.28 and 4 at 3.42 Å)", "Zr1": "8 Rh (4 at 2.72 and 4 at 2.74 Å), 2 Hf at 3.28 Å and 4 Zr at 3.43 Å", "Zr2": "7 Rh (1 at 2.72, 4 at 2.77 and 2 at 3.13 Å) and 8 Zr at 3.28 to 3.53 Å", "Zr3": "7 Rh (1 at 2.74, 4 at 2.76 and 2 at 3.10 Å), 6 Zr (2 at 3.28, 2 at 3.53 and 2 at 3.54 Å) and 2 Hf at 3.42 Å", "Rh1 and Rh2": "1 Hf at 2.71 to 2.72 Å, 6 Zr at 2.72 to 2.77 Å and 2 Rh at 3.07 Å", "Rh3": "2 Hf at 2.71 Å, 6 Zr (2 at 2.74, 2 at 3.10 and 2 at 3.13 Å) and 6 Rh (4 at 3.07, 1 at 3.24 and 1 at 3.32 Å)"}, "lowest_mixture_of_other_formulas": [{"formula": "ZrRh", "space_group": "Pnma", "share_of_atoms": 0.5, "formation_energy_eV_per_atom": -0.871, "structure_is_from": "the Materials Project"}, {"formula": "HfZr2Rh3", "space_group": "Immm", "share_of_atoms": 0.5, "formation_energy_eV_per_atom": -0.914, "structure_is_from": "Alexandria"}], "energy_above_that_mixture_meV_per_atom": -5}, "notes_on_the_results": {"notes": ["The relaxed crystal is itself among the listed phases, one built by analogy with a form of HfRh₆Zn₅.", "No lower state came from starting with parallel spins."]}, "run_times": {"relaxation_and_ground_state": ["The learned potential PET-MAD, first guess at the structure, which DFT may not use (12 atoms): 10 s on 4 vCPUs (AMD EPYC).", "r²SCAN single point, 2 runs (12 atoms): 18 s (160 k-points, light settings) and 20 s (48 k-points, spin-polarised) on 4 vCPUs (AMD EPYC).", "r²SCAN single point, 3 runs (12 atoms): from 13 s (160 k-points, spin-polarised, light settings) to 16 s (540 k-points) on 16 vCPUs (AMD EPYC), summing to 43 s.", "r²SCAN relaxation (12 atoms, 200 k-points, 6 steps): 23 s on 16 vCPUs (AMD EPYC).", "r²SCAN single point with band energies (12 atoms, 225 k-points, bands at 315 k-points): 24 s on 16 vCPUs (AMD EPYC).", "r²SCAN single point with density of states (12 atoms, 100 k-points, 800-point k-mesh for the density of states): 21 s on 16 vCPUs (AMD EPYC).", "r²SCAN+SOC single point with density of states (12 atoms, 100 k-points, 800-point k-mesh for the density of states): 62 s on 16 vCPUs (AMD EPYC).", "Together these used 49 vCPU-minutes."]}}